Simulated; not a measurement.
{"formula": "ScTi2Fe3", "space_group": "P4/mmm", "property": "relaxed structure and formation energy", "method": {"name": "r²SCAN", "program": "dft", "known_error": "On magnetic metals in our tests, it missed measured formation enthalpies by 0.08 eV per atom and volumes by 2% on average. Its competing phases and elements may have used any of our builds. Put on one zero, their energies agreed within 0.13 meV per atom in nine of ten, but about one magnetic run in fifty ended in another state."}, "notes": ["A learned potential took the relaxation's first steps, and DFT finished it. No distortion of lower symmetry was looked for, except any that an order of spins or orbitals brings, so the crystal may be unstable against one.", "The hull is built from a list of measured and predicted phases of these elements, in the same method. Most of those were relaxed by a learned potential and then loosely by DFT, which in a few left the potential's cell as it was.", "In our tests the cohesive energies of 22 transition metals missed by 0.4 eV per atom on average, and a compound carries its elements' errors in proportion.", "The states at the Fermi level are averaged over about 0.1 eV.", "A label such as Fe1 counts that element's sites, in the structure's order.", "The formation energy is relative to hcp Sc (ferromagnetic in r²SCAN, unlike the real metal; the moments lower that metal by about 40 meV per Sc atom), ω-Ti (lower in r²SCAN than its usual form) and ferromagnetic bcc Fe.", "Our list of phases has no other structure of this formula, so none was compared.", "r²SCAN puts the magnetic metals Cr, Fe and Co too low in energy beside many of their compounds, so one that has been made can seem unstable, most of all where that element is among its competing phases. In our tests, the formation energies of CoSb, Co₂P, Zr₂Co, HfCo₂, FeGe, FeSi and Cr₃Si lay about 0.1 to 0.2 eV per atom above measured ones, but those of Pt's alloys with Cr or Fe (CrPt₃, FePt, FePt₃ and Fe₃Pt) lay about as far below.", "r²SCAN can give a metal moments that are too large, or that the real one lacks, and can choose the wrong order."], "values": {"formation_energy_eV_per_atom": -0.091, "energy_above_hull_meV_per_atom": 107, "cohesive_energy_eV_per_atom": 4.66, "band_gap_eV": 0.0, "states_at_fermi_level_per_eV_per_atom": 1.0, "unenhanced_sommerfeld_coefficient_mJ_per_K2_per_mol_of_atoms": 2.36, "density_g_per_cm3": 5.8, "volume_Å3_per_atom": 14.7, "magnetic_order": "ferrimagnetic", "kind_of_order_is_decided_in_this_method": true, "net_moment_μB_per_formula_unit": 2.78, "dimensions_of_bonding": 3, "is_polar": false, "nearest_neighbours_Å": {"Ti–Fe": 2.57, "Sc–Fe": 2.82}, "neighbours": {"Sc": "8 Fe at 2.82 Å, 4 Sc at 3.09 Å and 2 Ti at 3.13 Å", "Ti": "8 Fe (4 at 2.57 and 4 at 2.65 Å), 5 Ti (1 at 3.00 and 4 at 3.09 Å) and 1 Sc at 3.13 Å", "Fe1": "8 Ti at 2.65 Å and 6 Fe (2 at 2.85 and 4 at 3.09 Å)", "Fe2": "4 Ti at 2.57 Å, 4 Sc at 2.82 Å and 5 Fe (1 at 2.85 and 4 at 3.09 Å)"}, "lowest_mixture_of_other_formulas": [{"formula": "TiFe", "space_group": "Pm-3m", "share_of_atoms": 0.556, "formation_energy_eV_per_atom": -0.228, "structure_is_from": "the Materials Project"}, {"formula": "ScTiFe4", "space_group": "F-43m", "share_of_atoms": 0.333, "formation_energy_eV_per_atom": -0.215, "structure_is_by_analogy": true}, {"formula": "Sc", "share_of_atoms": 0.111}], "energy_above_that_mixture_meV_per_atom": 107}, "structure": {"cell": {"a": 3.087, "c": 9.257}, "sites": [["Sc", "1a", 0, 0, 0], ["Ti", "2g", 0, 0, 0.338], ["Fe", "1d", 0.5, 0.5, 0.5], ["Fe", "2h", 0.5, 0.5, 0.1923]], "relaxed_in": "r²SCAN", "before_relaxation": {"source": "a calculated one from the Alexandria database", "space_group": "P4/mmm", "cell": {"a": 2.994, "c": 9.065}, "sites": [["Sc", "1a", 0, 0, 0], ["Ti", "2g", 0, 0, 0.336], ["Fe", "1d", 0.5, 0.5, 0.5], ["Fe", "2h", 0.5, 0.5, 0.1848]]}}, "run_times": {"relaxation_and_ground_state": ["The learned potential PET-OMat, first guess at the structure, which DFT may not use (6 atoms): 12 s on 4 vCPUs (Intel Xeon).", "r²SCAN single point, 9 runs (spin-polarised): from 18 s (6 atoms, 324 k-points, light settings) to 68 s (6 atoms, 128 k-points) on 4 vCPUs, summing to 4.5 min.", "r²SCAN relaxation, 6 runs: from 7 s (6 atoms, 1,152 k-points, 4 steps) to 24 s (12 atoms, 216 k-points, spin-polarised, 8 steps) on 16 vCPUs, summing to 82 s.", "r²SCAN relaxation (6 atoms, 432 k-points, 6 steps): 13 s on 4 vCPUs (AMD EPYC).", "r²SCAN single point, 28 runs: from 6 s (6 atoms, 384 k-points, light settings) to 46 s (6 atoms, 968 k-points, spin-polarised) on 4 vCPUs, summing to 12 min.", "r²SCAN single point with band energies (6 atoms, 968 k-points, bands at 234 k-points, spin-polarised): 14 s on 16 vCPUs (Intel Xeon).", "Together these used 92 vCPU-minutes."]}}